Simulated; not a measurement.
{"material": "Zn₀.₇₅Mg₀.₂₅S₀.₀₆₂₅Te₀.₉₃₇₅/InAs on InAs(110)", "family": "junctions between semiconductors of different families", "design": {"substrate": "InAs", "face": "110", "first": "Zn0.75Mg0.25S0.0625Te0.9375", "second": "InAs"}, "junction": "Zn₀.₇₅Mg₀.₂₅S₀.₀₆₂₅Te₀.₉₃₇₅/InAs on InAs(110)", "substrate": "InAs", "face": "110", "method": "VASP. Each layer is strained to the substrate's lattice and relaxed in r²SCAN+rVV10. Its band edges are HSE06's, plus the shift that spin–orbit coupling gives the valence edge in r²SCAN. A superlattice of the two, relaxed in r²SCAN, lines them up. An alloy's conduction edge is the centre of its lowest unfolded valley. Its valence edge comes from the centre of its cell's three top levels, split again by the standard three-band formula, with its parents' calculated splitting under this strain and the cell's own strength of spin–orbit coupling.", "check_against_measurements": {"summary": "Against 14 measured junctions between families, the barrier for holes missed by 0.38 eV on average and by up to 0.75. Ten have germanium or its tin alloy as one side, six of them from one laboratory, and all ten steps came out too large in size. Only two join a III–V to a II–VI, and both came out about 0.2 eV too small. The other two, with silicon and copper chloride, came out 0.6 eV too small, and silicon-rich layers were left out of these rules after that was seen. Ten were measured on (001), where the offset depends on the interface's make-up, and all were calculated on (110). Barriers for electrons missed by 0.34 on average, their changes were no better than predicting none, and the gaps weren't scored.", "properties": {"barrier for holes": {"bar": "missed, with values 0.38 eV off on average against a bar of 0.34, though its error in a change is 0.17 where predicting no change has 0.49", "least_change_taken_as_resolved": "0.65 eV"}}, "failed": {"barrier for electrons": "an error in a change of 0.34 eV, against a bar of 0.17 and 0.33 for predicting no change"}}, "limits": "The atoms are at rest and the interfaces abrupt. Each layer is taken as coherent and uniform, whether or not it could be grown so. This method's gaps are mostly too small, by up to about 0.3 eV in cubic III–V compounds, 0.5 in cubic II–VI ones and 0.9 in ZnO, so it can close a narrow gap that is really open. Real interfaces between families mix and dope each other, which is left out. Against the centre of the top levels in cells of 256 atoms, in r²SCAN without spin–orbit coupling, an alloy's valence edge was mostly within 0.04 eV, but up to 0.12 too low in alloys of very unlike anions, whose highest, partly localised level lay up to 0.18 above it. The small cell also mixes the valleys, so the conduction edge can lie 0.3 eV above the cell's lowest level, and is then uncertain by about 0.1.", "definition": "A barrier is the step in energy that a carrier meets in passing from the first layer into the second, as the mean of the superlattice's two interfaces. For electrons it is the second layer's conduction edge less the first's, and for holes the first layer's valence edge less the second's.", "barriers_eV": {"HSE06": {"electrons": -1.507, "holes": -0.443}, "HSE06 with spin–orbit coupling": {"electrons": -1.507, "holes": -0.301}}, "alignment_as_calculated": "of type I, with both carriers in the second layer, though its smaller barrier is near enough to zero for the method's error to change the type", "first_layer": {"material": "Zn0.75Mg0.25S0.0625Te0.9375", "cell": "one special quasirandom structure of 32 atoms", "unstrained_a_by_Vegards_law_A": 6.132, "mean_strain_in_plane_percent": -0.75, "strain_along_growth_axis_percent": 0.68, "mean_tensile_stress_in_plane_GPa": -0.6, "mean_bond_lengths_A": {"Mg–S": 2.491, "Mg–Te": 2.751, "Zn–S": 2.4, "Zn–Te": 2.638}, "band_gap_eV": {"HSE06": 2.357, "HSE06 with spin–orbit coupling": 2.108}, "HSE06_valleys_above_conduction_edge_eV": {"Γ": [0.0], "L": [0.59, 0.61, 0.55, 0.55], "X": [0.7, 0.67, 0.61], "Δ": [0.77, 0.76, 0.67]}, "splitting_of_top_two_valence_bands_from_its_parents_under_this_strain_eV": 0.055, "small_cells_own_highest_level_above_the_valence_edge_eV": 0.006, "structure_before_relaxing": {"cell_A": [[8.607, 0.0, 0.0], [0.0, 12.172, 0.0], [0.0, 0.0, 8.711]], "symbols": ["Zn", "Te", "Zn", "Te", "Zn", "Te", "Zn", "Te", "Zn", "Te", "Zn", "S", "Zn", "Te", "Mg", "Te", "Zn", "Te", "Zn", "Te", "Zn", "Te", "Mg", "Te", "Mg", "Te", "Zn", "Te", "Zn", "Te", "Mg", "Te"], "positions_A": [[0.0, 0.0, 1.089], [0.0, 1.522, 3.267], [2.152, 3.043, 3.267], [2.152, 4.564, 1.089], [0.0, 0.0, 5.445], [0.0, 1.522, 7.622], [2.152, 3.043, 7.622], [2.152, 4.564, 5.445], [0.0, 6.086, 1.089], [0.0, 7.608, 3.267], [2.152, 9.129, 3.267], [2.152, 10.65, 1.089], [0.0, 6.086, 5.445], [0.0, 7.608, 7.622], [2.152, 9.129, 7.622], [2.152, 10.65, 5.445], [4.303, 0.0, 1.089], [4.303, 1.522, 3.267], [6.455, 3.043, 3.267], [6.455, 4.564, 1.089], [4.303, 0.0, 5.445], [4.303, 1.522, 7.622], [6.455, 3.043, 7.622], [6.455, 4.564, 5.445], [4.303, 6.086, 1.089], [4.303, 7.608, 3.267], [6.455, 9.129, 3.267], [6.455, 10.65, 1.089], [4.303, 6.086, 5.445], [4.303, 7.608, 7.622], [6.455, 9.129, 7.622], [6.455, 10.65, 5.445]]}, "structure_after_relaxing": {"cell_A": [[8.607, 0.0, 0.0], [0.0, 12.172, 0.0], [0.0, 0.0, 8.731]], "symbols": ["Zn", "Te", "Zn", "Te", "Zn", "Te", "Zn", "Te", "Zn", "Te", "Zn", "S", "Zn", "Te", "Mg", "Te", "Zn", "Te", "Zn", "Te", "Zn", "Te", "Mg", "Te", "Mg", "Te", "Zn", "Te", "Zn", "Te", "Mg", "Te"], "positions_A": [[0.156, -0.095, 1.169], [0.026, 1.501, 3.272], [2.146, 3.038, 3.282], [2.104, 4.463, 1.082], [0.032, 0.02, 5.425], [0.085, 1.372, 7.676], [2.146, 2.99, 7.616], [2.148, 4.53, 5.447], [0.03, 6.063, 1.125], [0.044, 7.659, 3.235], [2.134, 9.3, 3.136], [2.142, 10.719, 1.216], [0.037, 6.115, 5.401], [0.053, 7.512, 7.656], [2.125, 9.337, 7.874], [2.138, 10.661, 5.396], [4.127, -0.097, 1.166], [4.276, 1.506, 3.267], [6.46, 2.989, 3.269], [6.528, 4.526, 1.159], [4.27, 0.007, 5.428], [4.224, 1.386, 7.68], [6.471, 3.002, 7.616], [6.449, 4.619, 5.356], [4.303, 6.096, 1.091], [4.258, 7.73, 3.293], [6.468, 9.146, 3.267], [6.45, 10.716, 1.162], [4.255, 6.116, 5.382], [4.248, 7.604, 7.553], [6.481, 9.156, 7.621], [6.467, 10.723, 5.371]]}}, "second_layer": {"material": "InAs", "cell": "four atoms", "unstrained_a_by_Vegards_law_A": 6.086, "mean_strain_in_plane_percent": 0.0, "strain_along_growth_axis_percent": -0.0, "mean_tensile_stress_in_plane_GPa": -0.0, "mean_bond_lengths_A": {"In–As": 2.635}, "band_gap_eV": {"HSE06": 0.407, "HSE06 with spin–orbit coupling": 0.3}, "HSE06_valleys_above_conduction_edge_eV": {"Γ": [-0.0], "L": [1.19, 1.19, 1.19, 1.19], "X": [1.74, 1.74, 1.74], "Δ": [1.8, 1.8, 1.8]}, "r2SCAN_splitting_of_top_two_valence_bands_eV": 0.0, "structure_before_relaxing": {"cell_A": [[4.303, 0.0, 0.0], [0.0, 6.086, 0.0], [0.0, 0.0, 4.303]], "symbols": ["In", "As", "In", "As"], "positions_A": [[0.0, 0.0, 1.076], [0.0, 1.522, 3.228], [2.152, 3.043, 3.228], [2.152, 4.564, 1.076]]}, "structure_after_relaxing": {"cell_A": [[4.303, 0.0, 0.0], [0.0, 6.086, 0.0], [0.0, 0.0, 4.303]], "symbols": ["In", "As", "In", "As"], "positions_A": [[0.0, 0.0, 1.076], [0.0, 1.522, 3.228], [2.152, 3.043, 3.228], [2.152, 4.564, 1.076]]}}, "superlattice_before_relaxing": {"cell_A": [[8.607, 0.0, 0.0], [0.0, 12.172, 0.0], [0.0, 0.0, 34.675]], "symbols": ["Zn", "Te", "Zn", "Te", "Zn", "Te", "Zn", "Te", "Zn", "Te", "Zn", "S", "Zn", "Te", "Mg", "Te", "Zn", "Te", "Zn", "Te", "Zn", "Te", "Mg", "Te", "Mg", "Te", "Zn", "Te", "Zn", "Te", "Mg", "Te", "Zn", "Te", "Zn", "Te", "Zn", "Te", "Zn", "Te", "Zn", "Te", "Zn", "S", "Zn", "Te", "Mg", "Te", "Zn", "Te", "Zn", "Te", "Zn", "Te", "Mg", "Te", "Mg", "Te", "Zn", "Te", "Zn", "Te", "Mg", "Te", "In", "As", "In", "As", "In", "As", "In", "As", "In", "As", "In", "As", "In", "As", "In", "As", "In", "As", "In", "As", "In", "As", "In", "As", "In", "As", "In", "As", "In", "As", "In", "As", "In", "As", "In", "As", "In", "As", "In", "As", "In", "As", "In", "As", "In", "As", "In", "As", "In", "As", "In", "As", "In", "As", "In", "As", "In", "As", "In", "As", "In", "As", "In", "As"], "positions_A": [[0.156, 12.077, 1.169], [0.026, 1.501, 3.272], [2.146, 3.038, 3.282], [2.104, 4.463, 1.082], [0.032, 0.02, 5.425], [0.085, 1.372, 7.676], [2.146, 2.99, 7.616], [2.148, 4.53, 5.447], [0.03, 6.063, 1.125], [0.044, 7.659, 3.235], [2.134, 9.3, 3.136], [2.142, 10.719, 1.216], [0.037, 6.115, 5.401], [0.053, 7.512, 7.656], [2.125, 9.337, 7.874], [2.138, 10.661, 5.396], [4.127, 12.075, 1.166], [4.276, 1.506, 3.267], [6.46, 2.989, 3.269], [6.528, 4.526, 1.159], [4.27, 0.007, 5.428], [4.224, 1.386, 7.68], [6.471, 3.002, 7.616], [6.449, 4.619, 5.356], [4.303, 6.096, 1.091], [4.258, 7.73, 3.293], [6.468, 9.146, 3.267], [6.45, 10.716, 1.162], [4.255, 6.116, 5.382], [4.248, 7.604, 7.553], [6.481, 9.156, 7.621], [6.467, 10.723, 5.371], [0.156, 12.077, 9.899], [0.026, 1.501, 12.003], [2.146, 3.038, 12.013], [2.104, 4.463, 9.813], [0.032, 0.02, 14.155], [0.085, 1.372, 16.406], [2.146, 2.99, 16.347], [2.148, 4.53, 14.178], [0.03, 6.063, 9.856], [0.044, 7.659, 11.966], [2.134, 9.3, 11.867], [2.142, 10.719, 9.946], [0.037, 6.115, 14.132], [0.053, 7.512, 16.387], [2.125, 9.337, 16.604], [2.138, 10.661, 14.126], [4.127, 12.075, 9.897], [4.276, 1.506, 11.998], [6.46, 2.989, 11.999], [6.528, 4.526, 9.89], [4.27, 0.007, 14.159], [4.224, 1.386, 16.411], [6.471, 3.002, 16.346], [6.449, 4.619, 14.087], [4.303, 6.096, 9.821], [4.258, 7.73, 12.023], [6.468, 9.146, 11.997], [6.45, 10.716, 9.893], [4.255, 6.116, 14.113], [4.248, 7.604, 16.284], [6.481, 9.156, 16.352], [6.467, 10.723, 14.101], [8.607, 0.0, 18.537], [8.607, 1.522, 20.689], [2.152, 3.043, 20.689], [2.152, 4.564, 18.537], [8.607, 0.0, 22.841], [8.607, 1.522, 24.992], [2.152, 3.043, 24.992], [2.152, 4.564, 22.841], [8.607, 0.0, 27.144], [8.607, 1.522, 29.296], [2.152, 3.043, 29.296], [2.152, 4.564, 27.144], [8.607, 0.0, 31.447], [8.607, 1.522, 33.599], [2.152, 3.043, 33.599], [2.152, 4.564, 31.447], [8.607, 6.086, 18.537], [8.607, 7.608, 20.689], [2.152, 9.129, 20.689], [2.152, 10.65, 18.537], [8.607, 6.086, 22.841], [8.607, 7.608, 24.992], [2.152, 9.129, 24.992], [2.152, 10.65, 22.841], [8.607, 6.086, 27.144], [8.607, 7.608, 29.296], [2.152, 9.129, 29.296], [2.152, 10.65, 27.144], [8.607, 6.086, 31.447], [8.607, 7.608, 33.599], [2.152, 9.129, 33.599], [2.152, 10.65, 31.447], [4.303, 0.0, 18.537], [4.303, 1.522, 20.689], [6.455, 3.043, 20.689], [6.455, 4.564, 18.537], [4.303, 0.0, 22.841], [4.303, 1.522, 24.992], [6.455, 3.043, 24.992], [6.455, 4.564, 22.841], [4.303, 0.0, 27.144], [4.303, 1.522, 29.296], [6.455, 3.043, 29.296], [6.455, 4.564, 27.144], [4.303, 0.0, 31.447], [4.303, 1.522, 33.599], [6.455, 3.043, 33.599], [6.455, 4.564, 31.447], [4.303, 6.086, 18.537], [4.303, 7.608, 20.689], [6.455, 9.129, 20.689], [6.455, 10.65, 18.537], [4.303, 6.086, 22.841], [4.303, 7.608, 24.992], [6.455, 9.129, 24.992], [6.455, 10.65, 22.841], [4.303, 6.086, 27.144], [4.303, 7.608, 29.296], [6.455, 9.129, 29.296], [6.455, 10.65, 27.144], [4.303, 6.086, 31.447], [4.303, 7.608, 33.599], [6.455, 9.129, 33.599], [6.455, 10.65, 31.447]]}, "superlattice_after_relaxing": {"cell_A": [[8.607, 0.0, 0.0], [0.0, 12.172, 0.0], [0.0, 0.0, 34.675]], "symbols": ["Zn", "Te", "Zn", "Te", "Zn", "Te", "Zn", "Te", "Zn", "Te", "Zn", "S", "Zn", "Te", "Mg", "Te", "Zn", "Te", "Zn", "Te", "Zn", "Te", "Mg", "Te", "Mg", "Te", "Zn", "Te", "Zn", "Te", "Mg", "Te", "Zn", "Te", "Zn", "Te", "Zn", "Te", "Zn", "Te", "Zn", "Te", "Zn", "S", "Zn", "Te", "Mg", "Te", "Zn", "Te", "Zn", "Te", "Zn", "Te", "Mg", "Te", "Mg", "Te", "Zn", "Te", "Zn", "Te", "Mg", "Te", "In", "As", "In", "As", "In", "As", "In", "As", "In", "As", "In", "As", "In", "As", "In", "As", "In", "As", "In", "As", "In", "As", "In", "As", "In", "As", "In", "As", "In", "As", "In", "As", "In", "As", "In", "As", "In", "As", "In", "As", "In", "As", "In", "As", "In", "As", "In", "As", "In", "As", "In", "As", "In", "As", "In", "As", "In", "As", "In", "As", "In", "As", "In", "As"], "positions_A": [[0.192, 12.106, 1.02], [0.028, 1.488, 3.201], [2.142, 3.035, 3.28], [2.091, 4.567, 1.142], [0.033, 0.038, 5.375], [0.084, 1.391, 7.631], [2.142, 3.013, 7.602], [2.15, 4.543, 5.431], [0.014, 6.192, 1.031], [0.037, 7.687, 3.217], [2.143, 9.31, 3.063], [2.152, 10.695, 1.113], [0.037, 6.124, 5.361], [0.052, 7.539, 7.603], [2.131, 9.354, 7.788], [2.143, 10.683, 5.325], [4.113, 12.108, 1.026], [4.276, 1.507, 3.195], [6.465, 2.988, 3.225], [6.538, 4.563, 1.129], [4.268, 0.037, 5.372], [4.216, 1.406, 7.631], [6.464, 3.002, 7.571], [6.454, 4.62, 5.314], [4.316, 6.167, 1.041], [4.271, 7.746, 3.278], [6.471, 9.179, 3.256], [6.456, 10.735, 1.132], [4.264, 6.122, 5.357], [4.246, 7.61, 7.534], [6.47, 9.164, 7.598], [6.462, 10.751, 5.356], [0.151, 12.085, 9.845], [0.025, 1.499, 11.957], [2.142, 3.043, 11.993], [2.099, 4.487, 9.798], [0.021, 0.043, 14.133], [0.064, 1.531, 16.315], [2.152, 3.153, 16.435], [2.15, 4.554, 14.145], [0.025, 6.089, 9.796], [0.04, 7.697, 11.899], [2.139, 9.322, 11.789], [2.139, 10.726, 9.862], [0.029, 6.108, 14.018], [0.0, 7.509, 16.267], [2.146, 9.219, 16.389], [2.144, 10.698, 14.038], [4.119, 12.084, 9.834], [4.275, 1.517, 11.932], [6.462, 2.989, 11.93], [6.524, 4.545, 9.831], [4.279, 0.04, 14.101], [4.237, 1.522, 16.297], [6.451, 3.165, 16.375], [6.454, 4.62, 14.008], [4.299, 6.114, 9.81], [4.264, 7.76, 12.008], [6.468, 9.189, 11.99], [6.443, 10.729, 9.863], [4.273, 6.107, 14.071], [4.302, 7.516, 16.302], [6.459, 9.207, 16.417], [6.46, 10.735, 14.122], [8.611, -0.067, 18.705], [8.603, 1.542, 20.767], [2.151, 3.046, 20.686], [2.152, 4.476, 18.478], [8.604, -0.012, 22.896], [8.607, 1.509, 25.044], [2.151, 3.032, 25.004], [2.151, 4.56, 22.852], [8.608, -0.01, 27.201], [8.603, 1.53, 29.34], [2.156, 3.04, 29.312], [2.152, 4.551, 27.158], [8.61, -0.003, 31.479], [8.645, 1.36, 33.716], [2.146, 2.897, 33.504], [2.155, 4.551, 31.473], [8.613, 5.97, 18.681], [8.611, 7.613, 20.728], [2.15, 9.145, 20.711], [2.149, 10.62, 18.54], [8.609, 6.089, 22.887], [8.609, 7.603, 25.046], [2.15, 9.13, 25.049], [2.15, 10.639, 22.887], [8.609, 6.073, 27.195], [8.602, 7.564, 29.371], [2.152, 9.085, 29.36], [2.151, 10.633, 27.217], [8.611, 6.076, 31.562], [8.627, 7.589, 33.729], [2.144, 9.139, 33.622], [2.148, 10.653, 31.483], [4.296, -0.067, 18.697], [4.306, 1.539, 20.762], [6.454, 3.062, 20.733], [6.453, 4.511, 18.554], [4.304, -0.013, 22.896], [4.302, 1.507, 25.048], [6.455, 3.031, 25.038], [6.454, 4.567, 22.896], [4.302, -0.011, 27.208], [4.308, 1.518, 29.357], [6.452, 3.056, 29.346], [6.454, 4.557, 27.185], [4.305, -0.01, 31.51], [4.271, 1.381, 33.737], [6.468, 2.829, 33.564], [6.453, 4.529, 31.539], [4.295, 5.97, 18.697], [4.297, 7.617, 20.736], [6.455, 9.14, 20.692], [6.455, 10.638, 18.537], [4.3, 6.089, 22.887], [4.3, 7.607, 25.037], [6.456, 9.121, 25.024], [6.455, 10.633, 22.868], [4.301, 6.073, 27.176], [4.309, 7.568, 29.34], [6.457, 9.099, 29.311], [6.456, 10.639, 27.176], [4.301, 6.089, 31.527], [4.289, 7.64, 33.647], [6.468, 9.063, 33.511], [6.464, 10.652, 31.431]]}, "run_times": ["r²SCAN+rVV10 relaxation of a strained layer in VASP, 2 runs (4 to 32 atoms): 54 to 5,023 s each on 16 vCPUs (AMD EPYC).", "r²SCAN and HSE06 levels of a strained layer in VASP, 2 runs (4 to 32 atoms): 94 to 1,991 s each on 16 vCPUs (AMD EPYC, Intel Xeon).", "r²SCAN levels of a strained layer, without and with spin–orbit coupling, in VASP, 2 runs (4 to 32 atoms): 46 to 869 s each on 16 vCPUs (AMD EPYC).", "r²SCAN relaxation of the superlattice in VASP (128 atoms): 4,205 s on 60 vCPUs (AMD EPYC)."]}